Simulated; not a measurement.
{"formula": "C6H16Ag2Br4N2", "space_group": "P2_1/c", "property": "band gap", "method": {"name": "HSE06, without phonons or spin–orbit coupling, but for the values that name the coupling", "program": "dft", "known_error": "In our tests on ten ionic halides to which it gave 4 to 6 eV, HSE06 was 1.1 to 2.6 eV narrower than the measured band gap."}, "notes": ["HSE06's band edges were sought on its k-mesh, at points where the ground state's bands lie at or near their edges, and where its own levels pointed to a narrower gap. So a place that symmetry doesn't fix is usually taken from those bands, and is only rough.", "Coordinates of k are in the reciprocal axes of the conventional cell."], "values": {"band_gap_eV": 4.06, "gap_type": "indirect, but nearly direct", "valence_top_at": "near k = (0.24, 0, 0.03)", "conduction_bottom_at": "Γ", "least_direct_gap_eV": 4.07, "least_direct_gap_at": "Γ", "band_gap_with_spin_orbit_eV": 4.04}, "structure": {"cell": {"a": 7.755, "b": 7.99, "c": 12.846, "beta": 118.58}, "sites": [["Ag", "4e", 0.0133, 0.0318, 0.3928], ["C", "4e", 0.2554, 0.063, 0.108], ["C", "4e", 0.4145, 0.0044, 0.0804], ["C", "4e", 0.4692, 0.6498, 0.4297], ["N", "4e", 0.3227, 0.5912, 0.4656], ["H", "4e", 0.1511, 0.1445, 0.0377], ["H", "4e", 0.1779, 0.5435, 0.6196], ["H", "4e", 0.2166, 0.5174, 0.3993], ["H", "4e", 0.2559, 0.6962, 0.4773], ["H", "4e", 0.3203, 0.1337, 0.1905], ["H", "4e", 0.3894, 0.7124, 0.3442], ["H", "4e", 0.4362, 0.2409, 0.0042], ["H", "4e", 0.487, 0.0843, 0.8525], ["Br", "4e", 0.0531, 0.2067, 0.7747], ["Br", "4e", 0.3266, 0.5574, 0.0964]], "relaxed_in": "r²SCAN+rVV10", "starting_structure": "a measured one from the Crystallography Open Database"}, "ground_state": {"method": "r²SCAN+rVV10", "program": "dft", "energy_above_hull_meV_per_atom": 76, "band_gap_eV": 3.15, "magnetic_order": "none"}, "notes_on_the_results": {"notes": ["At their nearest, the two edges' k-points lie 0.23 Å⁻¹ apart.", "The gap with spin–orbit coupling is HSE06's, less the 0.02 eV that the coupling takes from the gap in r²SCAN on this structure."]}, "run_times": {"this_property": ["HSE06 single point with band energies (60 atoms, 12 k-points, bands at 7 k-points): 45 s on 32 vCPUs (AMD EPYC).", "r²SCAN single point, 2 runs (60 atoms): 9 s (18 k-points) and 16 s (60 k-points) on 16 vCPUs (AMD EPYC).", "r²SCAN single point with band energies, 2 runs (60 atoms, 18 k-points): 14 s (bands at 22 k-points) and 30 s (bands at 69 k-points) on 16 vCPUs (AMD EPYC).", "r²SCAN+SOC single point with band energies (60 atoms, 18 k-points, with a search for the band edges over many further k-points): 40 s on 16 vCPUs (AMD EPYC).", "Together these used 53 vCPU-minutes.", "Of these, the runs added for a study of the band edges with spin–orbit coupling (methods run: r²SCAN, r²SCAN+SOC) used 29 vCPU-minutes.", "A calculation may also rest on runs that weren't added for it."]}}